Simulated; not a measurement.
{"stack_from_the_bottom_up": "Si-terminated CoSi2(111) | RhAl(110)", "subject": "The electrical resistance and the adhesion of a clean, sharp join of two conductors, as at the floor of a via in a chip's wiring.", "series": ["Sharp joins with Si-terminated CoSi2(111) (what changes is the other conductor, and with it the match of the lattices)", "Sharp joins with RhAl(110) (what changes is the other conductor, and with it the match of the lattices)"], "method": {"structure": "Plane-wave PAW r²SCAN in our DFT code, at 0 K, with a smooth cutoff centred on 510 eV and no spin–orbit coupling. The slab has 176 atoms and 99 Å², with vacuum beyond it and a dipole correction. Its crystals share one plane lattice, at which each bulk was relaxed along the normal. Each lead's outer planes keep that bulk's spacing, and the upper ones move as one block. The rest was relaxed with 8 k-points in the plane and 0.2 eV of Gaussian smearing, without spin.", "search": "The learned potentials PET-MAD-XS and PET-MAD proposed forms, in 360 relaxations and short anneals. Those varied each crystal's translation and twin, and the number of each lead's atoms at its face (by whole formula units), which come from or go to its bulk. 2 of 2 independent searches ended within 0.01 J/m² of PET-MAD's lowest. r²SCAN relaxed 6 forms, and the lowest that kept both leads' crystals whole is given. The faces, their terminations and orientation, and the repeat were chosen, and not searched. The interfaces were kept sharp, so mixing and reaction weren't tried.", "resistance": "Landauer transmission at zero bias between two semi-infinite perfect crystals, from plane-wave PAW DFT in our DFT code, in r²SCAN, PBEsol and LAK (the meta-GGA of Lebeda, Aschebrock and Kümmel), all on one structure. The junction's potential comes from a slab of 328 atoms, with about 15 Å or more of each crystal, k-points that span 38 Å or more, a Gaussian smearing of 0.1 eV and no search for lower electronic states. Each crystal's potential comes from a bulk run of its own. The plane waves fade out smoothly around 510 eV in r²SCAN, 390 eV in PBEsol and 570 eV in LAK. The conductance per area, G, is averaged over the electrons' energies at 300 K, with the atoms at rest, and is summed over 52 inequivalent k-points in r²SCAN, on a fixed mesh of 10×10. With G₁ and G₂ the perfect crystals' ballistic conductances, the specific resistance is 1/G − (1/G₁ + 1/G₂)/2, a formula that takes the arriving electrons' directions to be randomised. 1 fΩ m² is 10⁻¹⁵ Ω m².", "adhesion": "The work of adhesion parts two materials. A bare lead is left with a perfect, pure face, for which any atoms come from or go to its bulk. Each half keeps the stack's plane lattice, and was shaken and relaxed by r²SCAN, with no search for reconstructions. The energies are single points with 18 k-points and 0.15 eV of smearing, extrapolated to none, each with a search for lower electronic states, which tries other magnetic orders in r²SCAN only. PBEsol and RPBE use r²SCAN's structures, scaled evenly to their own mean volume of the two leads."}, "checks_and_errors": {"resistance": "This method missed its lab check. On sharp joins of 27 pairs of elemental metals, the main method differed from the resistances measured in cold, mostly sputtered multilayers by a factor of 1.8 on average, with 16 too high, and several off by over threefold. A magnet counted by a quarter of the sum of its two spins' resistances. Without the 4 pairs that mix most in those samples the mean factor was 1.6. Where two pairs' measurements differ by over 75%, it ordered them rightly 83% of the time. Through a layer of h-BN it was many orders of magnitude under the one measurement, whose transferred sheet may not have been in clean contact. We found no usable measurement for a conducting liner, a residue or a compound's join. As a second code, SIESTA with TBtrans repeated 88 of our smaller junctions in PBEsol, on the same structures and by the same formula. Of those, 53 had a liner or residue, and 81 were drawn at random. It gave no result on 2 more. It hadn't finished 2 more. Our DFT code's whole resistance differed from SIESTA's by a median 1.9%, and by at most 17%.", "adhesion": "Works of adhesion missed our lab check, on 12 similar pairs, nearly all with Cu. Clean cells at 0 K differed from the measurements, most of which were made hot, by 99% of their size on average (10 too high).", "our_tests_of_these_stacks": "In 12 stacks, longer leads with refined k-points moved the resistance by under 4%, but by 9% through graphene. In eight, denser k-points moved the work by under 1%. Relaxing 4 Å more of each lead moved the work by up to 3%, and the resistance by up to 4% in six joins and by 5, 9 and 21% through three crystalline films. In 12 joins drawn at random, a search of twice the effort from another seed found a form over 0.01 J/m² lower once, by 0.02 J/m². Another orientation can change both values far more. ", "limits": "A real join is often rough, mixed or contaminated. A small repeat has no widely spaced misfit dislocations, and fixes the crystals' orientation and strain."}, "layers_in_r²SCAN": {"lower CoSi2": {"crystal": "fluorite", "surface_cells": 8, "principal_strains_in_the_plane_percent": [2.0, -0.7], "strain_along_the_normal_percent": -0.4}, "upper RhAl": {"crystal": "CsCl type", "surface_cells": 8, "principal_strains_in_the_plane_percent": [0.7, -2.0], "strain_along_the_normal_percent": 0.5, "least_angle_between_its_closest_rows_and_those_of_the_crystal_below_deg": 9}, "atoms_added_to_the_lower_and_the_upper_lead's_perfect_face": [0, 0]}, "resistance": {"by_method": {"r²SCAN": {"specific_resistance_fOhm_m2": 3.91, "conductance_per_fOhm_m2": 0.1752, "perfect_crystal's_ballistic_conductance_per_fOhm_m2": {"lower CoSi2": 0.813, "upper RhAl": 0.423}, "percent_of_channels_reflected": {"lower CoSi2": 78.4, "upper RhAl": 58.5}, "percent_that_must_reflect_for_want_of_a_channel_at_the_same_wavevector_of_this_cell": {"lower CoSi2": 48.0, "upper RhAl": 0.0}, "change_in_the_resistance_on_every_other_k_point_percent": 3.3}, "PBEsol": {"specific_resistance_fOhm_m2": 3.73, "conductance_per_fOhm_m2": 0.1819, "perfect_crystal's_ballistic_conductance_per_fOhm_m2": {"lower CoSi2": 0.823, "upper RhAl": 0.433}, "percent_of_channels_reflected": {"lower CoSi2": 77.9, "upper RhAl": 58.0}, "percent_that_must_reflect_for_want_of_a_channel_at_the_same_wavevector_of_this_cell": {"lower CoSi2": 47.0, "upper RhAl": 0.0}, "change_in_the_resistance_on_every_other_k_point_percent": 2.2}, "LAK": {"specific_resistance_fOhm_m2": 4.11, "conductance_per_fOhm_m2": 0.168, "perfect_crystal's_ballistic_conductance_per_fOhm_m2": {"lower CoSi2": 0.807, "upper RhAl": 0.409}, "percent_of_channels_reflected": {"lower CoSi2": 79.2, "upper RhAl": 58.9}, "percent_that_must_reflect_for_want_of_a_channel_at_the_same_wavevector_of_this_cell": {"lower CoSi2": 49.0, "upper RhAl": 0.0}, "change_in_the_resistance_on_every_other_k_point_percent": 3.8}}, "range_across_methods_as_percent_of_their_mean": 9.6, "what_it_adds_to_a_via_of_10_by_10_nm_in_r²SCAN_ohm": 39.1, "specific_resistance_if_the_join_scattered_every_electron_at_random_from_r²SCAN's_leads_fOhm_m2": 1.8}, "adhesion": {"lower CoSi2 | upper RhAl": {"work_of_adhesion_J_m2": {"r²SCAN": 2.6, "PBEsol": 2.76, "RPBE": 2.06}, "work_functions_of_the_parted_faces_in_r²SCAN_eV": {"lower half": 5.15, "upper half": 4.94}}}, "with_copper_for_comparison": {"Cu(111) | Si-terminated CoSi2(111)": {"specific_resistance_fOhm_m2": {"r²SCAN": 1.72, "PBEsol": 1.65, "LAK": 1.78}, "work_of_adhesion_J_m2": {"r²SCAN": 2.65, "PBEsol": 2.8, "RPBE": 1.95}}}, "bonds_and_charges_in_r²SCAN": {"lower CoSi2 | upper RhAl": {"spacing_of_the_two_first_layers_A": 2.08, "their_ranges_of_heights_A": [0.12, 0.35], "pairs_of_the_two_materials": {"Si-Al": {"shortest_A": 2.4, "within_2.78_A": {"per_nm2": 6.1, "mean_A": 2.53}}, "Si-Rh": {"shortest_A": 2.31, "within_3.04_A": {"per_nm2": 12.1, "mean_A": 2.6}}, "Co-Al": {"shortest_A": 2.64, "within_3.01_A": {"per_nm2": 6.1, "mean_A": 2.81}}, "Co-Rh": {"shortest_A": 2.74, "within_3.26_A": {"per_nm2": 8.1, "mean_A": 2.92}}}, "atoms_at_the_interface": {"lower CoSi2": {"Si": {"atoms": 8, "mean_bader_charge_e": 0.31}}, "upper RhAl": {"Rh": {"atoms": 8, "mean_bader_charge_e": -1.93}, "Al": {"atoms": 8, "mean_bader_charge_e": 2.04}}}}, "the leads' deeper relaxed planes": {"lower CoSi2": {"Si": {"atoms": 24, "mean_bader_charge_e": 0.56}, "Co": {"atoms": 8, "mean_bader_charge_e": -1.12}}, "upper RhAl": {"Rh": {"atoms": 16, "mean_bader_charge_e": -2.13}, "Al": {"atoms": 16, "mean_bader_charge_e": 2.15}}}, "net_bader_charge_e_per_nm2": {"lower CoSi2": -1.2, "upper RhAl": 1.2}}, "structure": {"about": "The relaxed slab. Its first 48 atoms and its next 32 are perfect crystal, which the lower and the upper lead continue.", "cell_A": [[9.9116, 0.0, 0.0], [-1.6084, 10.0015, 0.0], [0.0, 0.0, 35.0]], "atoms_A": [["Si", 6.933, 8.277, 11.066], ["Si", 9.177, 2.027, 11.066], ["Si", -0.099, 5.777, 11.066], ["Si", 0.537, 9.528, 11.066], ["Si", 2.781, 3.277, 11.066], ["Si", 3.417, 7.027, 11.066], ["Si", 5.661, 0.776, 11.066], ["Si", 6.297, 4.527, 11.066], ["Co", 5.554, 6.59, 10.311], ["Co", 7.798, 0.34, 10.311], ["Co", 8.434, 4.09, 10.311], ["Co", -0.842, 7.841, 10.311], ["Co", 1.403, 1.59, 10.311], ["Co", 2.038, 5.34, 10.311], ["Co", 2.674, 9.091, 10.311], ["Co", 4.918, 2.84, 10.311], ["Si", 7.691, 6.154, 9.556], ["Si", -1.585, 9.904, 9.556], ["Si", 0.66, 3.653, 9.556], ["Si", 1.295, 7.404, 9.556], ["Si", 3.54, 1.153, 9.556], ["Si", 4.175, 4.903, 9.556], ["Si", 4.811, 8.654, 9.556], ["Si", 7.055, 2.403, 9.556], ["Si", 7.8, 0.332, 8.01], ["Si", 8.436, 4.082, 8.01], ["Si", -0.84, 7.833, 8.01], ["Si", 1.404, 1.582, 8.01], ["Si", 2.04, 5.332, 8.01], ["Si", 2.676, 9.083, 8.01], ["Si", 4.92, 2.832, 8.01], ["Si", 5.556, 6.583, 8.01], ["Co", 4.813, 8.646, 7.255], ["Co", 7.057, 2.395, 7.255], ["Co", 7.693, 6.146, 7.255], ["Co", -1.583, 9.896, 7.255], ["Co", 0.661, 3.645, 7.255], ["Co", 1.297, 7.396, 7.255], ["Co", 3.541, 1.145, 7.255], ["Co", 4.177, 4.896, 7.255], ["Si", 6.95, 8.209, 6.5], ["Si", 9.194, 1.958, 6.5], ["Si", -0.082, 5.709, 6.5], ["Si", 0.554, 9.459, 6.5], ["Si", 2.798, 3.208, 6.5], ["Si", 3.434, 6.959, 6.5], ["Si", 5.678, 0.708, 6.5], ["Si", 6.314, 4.459, 6.5], ["Rh", 8.304, 1.907, 25.442], ["Rh", 0.268, 5.658, 25.442], ["Rh", 2.142, 9.409, 25.442], ["Rh", 5.625, 3.158, 25.442], ["Rh", 7.5, 6.908, 25.442], ["Rh", 1.072, 0.657, 25.442], ["Rh", 2.946, 4.408, 25.442], ["Rh", 4.821, 8.158, 25.442], ["Al", 0.67, 3.158, 25.442], ["Al", 2.544, 6.908, 25.442], ["Al", 6.028, 0.657, 25.442], ["Al", 7.902, 4.408, 25.442], ["Al", -0.135, 8.158, 25.442], ["Al", 3.349, 1.907, 25.442], ["Al", 5.223, 5.658, 25.442], ["Al", 7.098, 9.409, 25.442], ["Rh", 9.242, 3.783, 27.557], ["Rh", 1.205, 7.533, 27.557], ["Rh", 4.688, 1.282, 27.557], ["Rh", 6.563, 5.033, 27.557], ["Rh", 8.438, 8.783, 27.557], ["Rh", 2.009, 2.533, 27.557], ["Rh", 3.884, 6.283, 27.557], ["Rh", 7.367, 0.032, 27.557], ["Al", 1.607, 5.033, 27.557], ["Al", 3.482, 8.783, 27.557], ["Al", 6.965, 2.533, 27.557], ["Al", 8.84, 6.283, 27.557], ["Al", 2.411, 0.032, 27.557], ["Al", 4.286, 3.783, 27.557], ["Al", 6.161, 7.533, 27.557], ["Al", 9.644, 1.282, 27.557], ["Si", 8.339, 4.121, 17.078], ["Si", -0.821, 7.917, 17.028], ["Si", 1.384, 1.666, 17.024], ["Si", 2.068, 5.607, 16.987], ["Si", 2.521, 9.095, 16.995], ["Si", 4.942, 2.774, 16.967], ["Si", 5.483, 6.545, 17.036], ["Si", 7.759, 0.471, 16.958], ["Co", 7.039, 2.48, 16.255], ["Co", 7.644, 6.197, 16.519], ["Co", 9.893, 0.005, 16.502], ["Co", 0.71, 3.793, 16.653], ["Co", 1.226, 7.485, 16.217], ["Co", 3.48, 1.156, 16.442], ["Co", 4.145, 4.91, 16.483], ["Co", 4.757, 8.699, 16.64], ["Si", 9.211, 2.088, 15.671], ["Si", -0.149, 5.758, 15.665], ["Si", 0.468, 9.549, 15.588], ["Si", 2.771, 3.275, 15.661], ["Si", 3.43, 7.061, 15.605], ["Si", 5.634, 0.743, 15.633], ["Si", 6.27, 4.54, 15.621], ["Si", 6.903, 8.291, 15.707], ["Si", 7.653, 6.221, 14.16], ["Si", 8.284, 9.987, 14.15], ["Si", 0.648, 3.744, 14.207], ["Si", 1.263, 7.484, 14.009], ["Si", 3.5, 1.216, 14.12], ["Si", 4.146, 4.97, 14.136], ["Si", 4.795, 8.722, 14.177], ["Si", 7.025, 2.467, 14.008], ["Co", 6.273, 4.549, 13.358], ["Co", 6.91, 8.287, 13.418], ["Co", 9.193, 2.06, 13.395], ["Co", -0.13, 5.77, 13.388], ["Co", 0.497, 9.563, 13.337], ["Co", 2.757, 3.296, 13.395], ["Co", 3.433, 7.05, 13.362], ["Co", 5.642, 0.762, 13.378], ["Si", 8.418, 4.103, 12.606], ["Si", -0.876, 7.846, 12.616], ["Si", 1.392, 1.624, 12.607], ["Si", 2.024, 5.357, 12.621], ["Si", 2.655, 9.107, 12.6], ["Si", 4.889, 2.847, 12.61], ["Si", 5.557, 6.611, 12.609], ["Si", 7.799, 0.353, 12.618], ["Rh", 3.96, 6.251, 18.993], ["Rh", 7.377, 0.005, 19.189], ["Rh", 9.216, 3.749, 19.204], ["Rh", 1.29, 7.545, 18.954], ["Rh", 4.634, 1.381, 19.048], ["Rh", 6.606, 5.087, 19.017], ["Rh", -1.393, 8.785, 19.152], ["Rh", 1.909, 2.507, 19.169], ["Al", 6.257, 7.593, 19.186], ["Al", 9.626, 1.227, 19.052], ["Al", 1.515, 4.964, 19.238], ["Al", 3.601, 8.775, 19.173], ["Al", 6.978, 2.503, 18.889], ["Al", 8.837, 6.259, 19.057], ["Al", 2.46, 0.044, 19.059], ["Al", 4.19, 3.838, 19.114], ["Rh", 4.832, 8.133, 21.257], ["Rh", 8.29, 1.9, 21.229], ["Rh", 0.269, 5.689, 21.25], ["Rh", 2.163, 9.399, 21.21], ["Rh", 5.642, 3.178, 21.159], ["Rh", 7.534, 6.929, 21.259], ["Rh", 1.087, 0.65, 21.268], ["Rh", 2.941, 4.403, 21.255], ["Al", 7.129, 9.421, 21.245], ["Al", 0.667, 3.138, 21.27], ["Al", 2.56, 6.901, 21.144], ["Al", 6.005, 0.681, 21.18], ["Al", 7.881, 4.421, 21.183], ["Al", -0.081, 8.163, 21.172], ["Al", 3.355, 1.906, 21.182], ["Al", 5.234, 5.656, 21.15], ["Rh", 7.36, 0.029, 23.329], ["Rh", 9.234, 3.786, 23.33], ["Rh", 1.216, 7.54, 23.324], ["Rh", 4.695, 1.289, 23.309], ["Rh", 6.564, 5.031, 23.311], ["Rh", 8.448, 8.786, 23.348], ["Rh", 2.02, 2.532, 23.349], ["Rh", 3.888, 6.278, 23.321], ["Al", 9.64, 1.283, 23.339], ["Al", 1.611, 5.038, 23.349], ["Al", 3.48, 8.78, 23.344], ["Al", 6.963, 2.534, 23.322], ["Al", 8.847, 6.289, 23.357], ["Al", 2.418, 0.033, 23.341], ["Al", 4.302, 3.783, 23.328], ["Al", 6.169, 7.528, 23.356]]}, "run_times": ["r²SCAN relaxation of a bulk crystal, in our DFT code (3 atoms): 5 s on 8 vCPUs (AMD EPYC).", "r²SCAN relaxation of a bulk crystal, in our DFT code (2 atoms): 10 s on 16 vCPUs (AMD EPYC).", "r²SCAN relaxation of the bulk crystals on their common plane lattice, in our DFT code (3 atoms): 61 s on 16 vCPUs (AMD EPYC).", "search for the stack's forms with the learned potentials PET-MAD-XS and PET-MAD, 2 runs (176 atoms): 1,050 to 1,092 s each on 16 vCPUs (AMD EPYC).", "r²SCAN relaxation of the stack, in our DFT code, 6 runs (174 to 176 atoms): 146 to 447 s each on 32 vCPUs (AMD EPYC, Intel Xeon).", "r²SCAN single point of a strained bulk crystal, in our DFT code (2 atoms): 99 s on 16 vCPUs (Intel Xeon).", "r²SCAN single point, in our DFT code (176 atoms): 2,428 s on 32 vCPUs (Intel Xeon).", "r²SCAN relaxation of one of the parted halves, in our DFT code, 2 runs (80 to 96 atoms): 76 to 223 s each on 16 vCPUs (AMD EPYC, Intel Xeon).", "r²SCAN single point, in our DFT code, 2 runs (80 to 96 atoms): 625 to 1,213 s each on 16 vCPUs (AMD EPYC, Intel Xeon).", "PBEsol relaxation of a bulk crystal, in our DFT code (3 atoms): 8 s on 8 vCPUs (AMD EPYC).", "PBEsol relaxation of a bulk crystal, in our DFT code (2 atoms): 12 s on 16 vCPUs (AMD EPYC).", "PBEsol single point, in our DFT code, 2 runs (80 to 96 atoms): 528 to 1,081 s each on 16 vCPUs (Intel Xeon).", "RPBE relaxation of a bulk crystal, in our DFT code (3 atoms): 11 s on 8 vCPUs (AMD EPYC).", "RPBE relaxation of a bulk crystal, in our DFT code (2 atoms): 14 s on 16 vCPUs (AMD EPYC).", "RPBE single point, in our DFT code, 2 runs (80 to 96 atoms): 402 to 567 s each on 16 vCPUs (AMD EPYC, Intel Xeon).", "PBEsol single point, in our DFT code (176 atoms): 42 s on one H100.", "RPBE single point, in our DFT code (176 atoms): 39 s on one H100.", "r²SCAN transmission in our DFT code (328 atoms): 145 s on one H100.", "PBEsol transmission in our DFT code (328 atoms): 103 s on one H100.", "LAK transmission in our DFT code (328 atoms): 165 s on one H100."]}